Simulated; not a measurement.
{"material": "amorphous Ti₀.₈Ta₀.₂O₂.₁ on InSb", "family": "amorphous insulators on silicon, germanium and other cubic channels", "design": {"channel": "InSb", "host": "Ti", "guest": "Ta", "share": 0.2, "nitrogen": 0}, "what": "one periodic stack of amorphous Ti₀.₈Ta₀.₂O₂.₁ and InSb(001), with two interfaces", "formula": "In48Ta12Ti48O138Sb40", "method": "A stack is periodic, with two abrupt interfaces on InSb(001), and has no native oxide, interlayer, hydrogen or fixed charge. Both of the channel's faces end in In. The insulator has just enough extra anions to take the electrons of the faces' cut bonds. The insulator was melted and quenched between the faces by the learned potential PET-MAD, with every mass set to 25 u, under restraints that keep the channel whole, its back bonds free of anions, the anions apart and the film unpolarised. Then r²SCAN relaxed it for up to about eight steps at one k-point, with the channel's inner planes held, and lined up the two sides by the potentials at their atoms. The insulator's edges are medians over 6 cells of the glass alone, which PET-MAD quenched and r²SCAN relaxed. They are from PBE0 with 1/ε∞ of exact exchange, in one snapshot of PET-MAD's zero-point and 300 K vibrations. The channel's edges are HSE06's at r²SCAN's lattice, with the valence edge raised as spin–orbit coupling raises r²SCAN's. The code is our DFT code, but for the channel's lattice and spin–orbit shift and the glass's ε∞, which are VASP's.", "check_against_measurements": {"summary": "This method failed its check, against internal photoemission from one group on 12 channels and photoemission from seven groups on silicon. Between channels, a change in the insulator's conduction edge over the channel's valence edge was 0.68 eV off (root mean square), where 0.5 was allowed and predicting no change gives 0.70. A change of insulator was 0.69 eV off for electrons, against 0.64, and 0.87 for holes, against 0.92. Without silica, both were about twice as far off as predicting no change. Against internal photoemission, the conduction edges of insulators other than silica lay 0.5 eV too low on silicon, on average, and 0.5 eV too high on germanium. Barriers for holes were 0.7 eV too high on average, and Al₂O₃'s and HfO₂'s on silicon 0.9 to 2.3 eV too high. Nine of the alloy channels weren't compared, SiGe among them. The channel's gap, which the barrier for electrons subtracts, is unchecked, as are the density, the permittivity and the bonds.", "properties": {}}, "caveats": ["The potential feels no long-range field, and it sets where the ions near the interface end up, and so the interface's dipole. Melting eight pairs again in r²SCAN moved their mean barriers by up to 0.7 eV, and the standard errors leave that out.", "A stack has a gap if r²SCAN gives it over 0.3 eV at its one k-point. The others are averaged in, and the mean is unsound if they are the majority.", "By our own rule, a cell is partly crystallised if its cations' strongest Bragg peak is over half a perfect crystal's. Glassy ones have 0.15 to 0.4 of it, and some lie between.", "The hybrid's gaps of these glasses can miss those of real films by about 2 eV either way. Silica's is 9.9 eV against a measured 8.9 (Afanas'ev and Stesmans, 2000)."], "caution": "Some of these results are doubtful; see the notes after them.", "this_stack": {"electron_barrier_ev": 1.685, "hole_barrier_ev": 3.165, "r2scan_gap_at_one_k_point_ev": 1.087}, "mean_of_all_stacks": {"electron_barrier_ev": 1.796, "hole_barrier_ev": 3.053, "percent_with_a_gap": 100.0}, "partly_crystallised": false, "strongest_bragg_peak_of_the_cations": 0.133, "mean_atom_of_the_channel_faces": {"bonds_to_insulator_anions": 2.375, "bonds_to_insulator_cations": 0.188, "bonds_along_the_face": 0.0, "share_with_under_four_bonds": 0.0}, "largest_force_left_ev_angstrom": 0.183, "quench_ps": 13.8, "structure_from_learned_potential": {"lattice_angstrom": [[13.113, 0.0, 0.0], [0.0, 13.113, 0.0], [0.0, 0.0, 35.519]], "sites_fractional": [["In", 0.9824, 0.9919, 0.4504], ["In", 0.269, 0.2683, 0.4599], ["In", 0.962, 0.453, 0.4716], ["In", 0.2925, 0.7883, 0.4649], ["In", 0.5259, 0.9729, 0.4585], ["In", 0.757, 0.2571, 0.4607], ["In", 0.4827, 0.4742, 0.4518], ["In", 0.7879, 0.77, 0.4556], ["Sb", 0.119, 0.3797, 0.4194], ["Sb", 0.3821, 0.1182, 0.4169], ["Sb", 0.1326, 0.8689, 0.4168], ["Sb", 0.3676, 0.6281, 0.4162], ["Sb", 0.6273, 0.3681, 0.411], ["Sb", 0.8654, 0.1296, 0.4105], ["Sb", 0.6338, 0.856, 0.4084], ["Sb", 0.8903, 0.6135, 0.4178], ["In", 0.0029, 0.2528, 0.3696], ["In", 0.2504, 0.0033, 0.3703], ["In", 0.0021, 0.746, 0.37], ["In", 0.2435, 0.4995, 0.3701], ["In", 0.4954, 0.2453, 0.3686], ["In", 0.7471, 0.999, 0.367], ["In", 0.4926, 0.7407, 0.3671], ["In", 0.7528, 0.5052, 0.37], ["Sb", 0.125, 0.125, 0.323], ["Sb", 0.375, 0.375, 0.323], ["Sb", 0.125, 0.625, 0.323], ["Sb", 0.375, 0.875, 0.323], ["Sb", 0.625, 0.125, 0.323], ["Sb", 0.875, 0.375, 0.323], ["Sb", 0.625, 0.625, 0.323], ["Sb", 0.875, 0.875, 0.323], ["In", 0.0, 0.0, 0.2769], ["In", 0.25, 0.25, 0.2769], ["In", 0.0, 0.5, 0.2769], ["In", 0.25, 0.75, 0.2769], ["In", 0.5, 0.0, 0.2769], ["In", 0.75, 0.25, 0.2769], ["In", 0.5, 0.5, 0.2769], ["In", 0.75, 0.75, 0.2769], ["Sb", 0.125, 0.375, 0.2307], ["Sb", 0.375, 0.125, 0.2307], ["Sb", 0.125, 0.875, 0.2307], ["Sb", 0.375, 0.625, 0.2307], ["Sb", 0.625, 0.375, 0.2307], ["Sb", 0.875, 0.125, 0.2307], ["Sb", 0.625, 0.875, 0.2307], ["Sb", 0.875, 0.625, 0.2307], ["In", 0.0, 0.25, 0.1846], ["In", 0.25, 0.0, 0.1846], ["In", 0.0, 0.75, 0.1846], ["In", 0.25, 0.5, 0.1846], ["In", 0.5, 0.25, 0.1846], ["In", 0.75, 0.0, 0.1846], ["In", 0.5, 0.75, 0.1846], ["In", 0.75, 0.5, 0.1846], ["Sb", 0.125, 0.125, 0.1384], ["Sb", 0.375, 0.375, 0.1384], ["Sb", 0.125, 0.625, 0.1384], ["Sb", 0.375, 0.875, 0.1384], ["Sb", 0.625, 0.125, 0.1384], ["Sb", 0.875, 0.375, 0.1384], ["Sb", 0.625, 0.625, 0.1384], ["Sb", 0.875, 0.875, 0.1384], ["In", 0.0011, 0.996, 0.0929], ["In", 0.2631, 0.2414, 0.0929], ["In", 0.9964, 0.5033, 0.0958], ["In", 0.2611, 0.7417, 0.0921], ["In", 0.5012, 0.9995, 0.091], ["In", 0.7586, 0.2411, 0.0917], ["In", 0.4935, 0.5067, 0.0898], ["In", 0.7475, 0.7542, 0.0904], ["Sb", 0.126, 0.3746, 0.0571], ["Sb", 0.3932, 0.1326, 0.0414], ["Sb", 0.1395, 0.8787, 0.0509], ["Sb", 0.3687, 0.6244, 0.0389], ["Sb", 0.6316, 0.3753, 0.049], ["Sb", 0.8898, 0.1246, 0.0474], ["Sb", 0.6234, 0.8799, 0.0416], ["Sb", 0.8893, 0.634, 0.0486], ["In", 0.0176, 0.2674, 0.0011], ["In", 0.2209, 0.0399, 0.0083], ["In", 0.0238, 0.7529, 0.0036], ["In", 0.1956, 0.5071, 0.001], ["In", 0.5578, 0.232, 0.9968], ["In", 0.7636, 0.0063, 0.0005], ["In", 0.4698, 0.7857, 0.9949], ["In", 0.7557, 0.511, 0.0091], ["O", 0.5506, 0.8131, 0.7056], ["Ti", 0.3607, 0.521, 0.9263], ["O", 0.9958, 0.024, 0.9449], ["O", 0.8107, 0.5028, 0.9554], ["Ta", 0.7334, 0.7556, 0.5595], ["O", 0.3027, 0.0776, 0.6289], ["Ti", 0.7564, 0.6549, 0.8561], ["Ti", 0.0284, 0.1243, 0.6819], ["O", 0.3414, 0.0324, 0.7396], ["O", 0.2398, 0.0235, 0.5197], ["O", 0.8365, 0.7065, 0.591], ["O", 0.6777, 0.3313, 0.9395], ["Ti", 0.5976, 0.5414, 0.664], ["O", 0.4976, 0.6986, 0.7953], ["Ti", 0.3388, 0.1828, 0.596], ["O", 0.6479, 0.6317, 0.5657], ["O", 0.0563, 0.4128, 0.5257], ["Ti", 0.7701, 0.4463, 0.9138], ["Ti", 0.9619, 0.7093, 0.7067], ["O", 0.6951, 0.698, 0.9053], ["Ta", 0.9465, 0.9431, 0.7643], ["Ti", 0.8364, 0.2714, 0.7311], ["Ti", 0.9842, 0.513, 0.5537], ["O", 0.4142, 0.7788, 0.6292], ["Ta", 0.2349, 0.8426, 0.8538], ["O", 0.108, 0.2349, 0.6642], ["O", 0.4648, 0.2153, 0.7671], ["O", 0.7888, 0.0559, 0.8449], ["O", 0.968, 0.2212, 0.8548], ["O", 0.0681, 0.0899, 0.4825], ["Ti", 0.1731, 0.3392, 0.9355], ["O", 0.091, 0.6092, 0.5612], ["Ti", 0.5884, 0.1701, 0.7408], ["Ti", 0.3639, 0.6498, 0.6384], ["O", 0.1195, 0.1481, 0.9876], ["O", 0.0657, 0.6447, 0.7302], ["O", 0.2814, 0.6349, 0.6783], ["O", 0.887, 0.8405, 0.8038], ["Ta", 0.3064, 0.0571, 0.6812], ["O", 0.8105, 0.0614, 0.6069], ["O", 0.6132, 0.8275, 0.582], ["O", 0.273, 0.9116, 0.8046], ["O", 0.832, 0.4093, 0.7252], ["O", 0.9218, 0.5606, 0.5152], ["O", 0.9127, 0.8761, 0.996], ["O", 0.5523, 0.7773, 0.9395], ["O", 0.4843, 0.2714, 0.9461], ["O", 0.0913, 0.3965, 0.9721], ["Ti", 0.1732, 0.3526, 0.5472], ["O", 0.8572, 0.2241, 0.7801], ["O", 0.2644, 0.6121, 0.9136], ["O", 0.16, 0.444, 0.7834], ["O", 0.404, 0.9175, 0.5645], ["Ti", 0.6769, 0.0718, 0.6144], ["Ti", 0.5485, 0.2742, 0.6527], ["O", 0.6186, 0.0861, 0.5684], ["Ti", 0.4112, 0.3723, 0.5372], ["O", 0.5138, 0.239, 0.7008], ["O", 0.9919, 0.0091, 0.7183], ["O", 0.9258, 0.6433, 0.6637], ["Ti", 0.3116, 0.9356, 0.9279], ["Ti", 0.0554, 0.1262, 0.8378], ["Ti", 0.3524, 0.6611, 0.7953], ["O", 0.6427, 0.5793, 0.8434], ["Ti", 0.1001, 0.1049, 0.934], ["O", 0.741, 0.7322, 0.5088], ["Ti", 0.8413, 0.5099, 0.7611], ["Ta", 0.4742, 0.809, 0.5826], ["Ti", 0.5434, 0.7106, 0.7383], ["O", 0.1353, 0.3775, 0.8911], ["Ta", 0.7805, 0.1112, 0.7975], ["O", 0.0551, 0.6188, 0.8216], ["O", 0.6537, 0.9674, 0.4952], ["O", 0.2902, 0.6287, 0.5954], ["Ta", 0.601, 0.6312, 0.9424], ["Ti", 0.1474, 0.6883, 0.9279], ["O", 0.7097, 0.2229, 0.7237], ["O", 0.6463, 0.1472, 0.7904], ["O", 0.112, 0.0802, 0.8808], ["Ti", 0.7786, 0.972, 0.5132], ["O", 0.2242, 0.6518, 0.7699], ["O", 0.3901, 0.7031, 0.7406], ["Ta", 0.2263, 0.6077, 0.5492], ["O", 0.9541, 0.2325, 0.5822], ["O", 0.9018, 0.7134, 0.8646], ["O", 0.0538, 0.2401, 0.9285], ["O", 0.1136, 0.3637, 0.594], ["Ti", 0.3795, 0.2653, 0.7302], ["Ti", 0.5618, 0.1583, 0.5293], ["O", 0.7883, 0.8912, 0.5542], ["O", 0.2085, 0.0076, 0.9486], ["O", 0.5015, 0.9053, 0.787], ["O", 0.8412, 0.0905, 0.5286], ["O", 0.0017, 0.101, 0.6337], ["O", 0.2502, 0.4742, 0.5329], ["Ti", 0.9101, 0.1014, 0.5734], ["O", 0.3293, 0.1921, 0.6884], ["O", 0.2671, 0.2277, 0.9369], ["O", 0.0601, 0.6109, 0.901], ["O", 0.8233, 0.5437, 0.8784], ["O", 0.3995, 0.1167, 0.5598], ["O", 0.402, 0.0565, 0.9267], ["O", 0.1409, 0.2075, 0.8122], ["O", 0.3409, 0.3291, 0.8099], ["O", 0.4709, 0.0816, 0.4978], ["Ti", 0.1097, 0.9041, 0.711], ["Ti", 0.9502, 0.8352, 0.8507], ["O", 0.4015, 0.4011, 0.7359], ["O", 0.1815, 0.2456, 0.512], ["Ti", 0.7769, 0.233, 0.9492], ["O", 0.1407, 0.6457, 0.9778], ["Ti", 0.2572, 0.7046, 0.722], ["O", 0.4597, 0.5969, 0.9502], ["O", 0.5785, 0.0415, 0.7241], ["Ti", 0.4405, 0.4285, 0.7844], ["O", 0.3844, 0.3712, 0.4845], ["O", 0.553, 0.5612, 0.4926], ["Ta", 0.6411, 0.4487, 0.8214], ["Ti", 0.6153, 0.8234, 0.8932], ["O", 0.6241, 0.9719, 0.6463], ["O", 0.8011, 0.1345, 0.9141], ["O", 0.2356, 0.8349, 0.711], ["Ti", 0.9783, 0.5772, 0.8625], ["Ti", 0.5601, 0.3574, 0.9059], ["O", 0.8105, 0.6361, 0.8046], ["O", 0.5816, 0.6042, 0.7106], ["O", 0.6925, 0.7904, 0.8435], ["O", 0.4597, 0.4878, 0.5587], ["Ti", 0.8028, 0.7416, 0.7706], ["O", 0.6512, 0.6277, 0.9899], ["O", 0.5592, 0.4993, 0.7795], ["Ti", 0.5508, 0.9458, 0.6881], ["O", 0.6638, 0.3788, 0.8691], ["O", 0.2191, 0.8096, 0.9078], ["O", 0.0762, 0.8768, 0.7599], ["O", 0.6634, 0.7641, 0.7671], ["O", 0.6243, 0.5029, 0.9204], ["O", 0.3126, 0.313, 0.5665], ["O", 0.3313, 0.2053, 0.8653], ["O", 0.1812, 0.1761, 0.5828], ["O", 0.4813, 0.5822, 0.6391], ["O", 0.2836, 0.437, 0.9558], ["Ti", 0.9356, 0.8999, 0.9474], ["Ti", 0.5699, 0.8034, 0.8144], ["Ti", 0.434, 0.2298, 0.831], ["O", 0.6529, 0.9542, 0.894], ["O", 0.4512, 0.706, 0.5484], ["O", 0.8612, 0.908, 0.4761], ["O", 0.979, 0.4412, 0.8567], ["O", 0.6499, 0.1931, 0.6373], ["Ti", 0.9908, 0.3268, 0.8862], ["O", 0.7174, 0.5783, 0.644], ["Ta", 0.3906, 0.1912, 0.9138], ["O", 0.8536, 0.3539, 0.4838], ["O", 0.5262, 0.3485, 0.8177], ["Ti", 0.1276, 0.106, 0.5257], ["O", 0.5894, 0.4065, 0.6588], ["O", 0.3933, 0.9002, 0.4855], ["Ti", 0.3722, 0.0037, 0.5247], ["O", 0.9856, 0.0311, 0.8055], ["O", 0.8856, 0.8194, 0.7353], ["O", 0.8638, 0.3391, 0.9099], ["O", 0.9276, 0.2043, 0.7016], ["O", 0.4215, 0.9692, 0.6752], ["O", 0.0372, 0.8154, 0.6846], ["O", 0.4426, 0.4338, 0.898], ["Ti", 0.5372, 0.5901, 0.5402], ["O", 0.8084, 0.0095, 0.7627], ["O", 0.0901, 0.8448, 0.8474], ["O", 0.4185, 0.091, 0.8178], ["O", 0.4392, 0.2482, 0.6231], ["O", 0.0309, 0.7899, 0.9431], ["O", 0.6865, 0.1485, 0.9793], ["O", 0.5158, 0.2877, 0.541], ["O", 0.2485, 0.7033, 0.5124], ["Ti", 0.2091, 0.3151, 0.7913], ["O", 0.246, 0.2623, 0.7477], ["O", 0.5096, 0.8185, 0.8606], ["O", 0.7949, 0.9483, 0.9462], ["O", 0.8982, 0.9166, 0.8876], ["O", 0.7607, 0.4317, 0.7956], ["Ti", 0.8459, 0.6023, 0.6255], ["Ta", 0.0759, 0.2287, 0.6123], ["O", 0.9049, 0.5052, 0.5968], ["Ti", 0.7821, 0.0091, 0.8964], ["O", 0.163, 0.0303, 0.6884], ["O", 0.5108, 0.2374, 0.878], ["Ti", 0.0936, 0.5646, 0.7773], ["O", 0.8684, 0.2706, 0.9826], ["O", 0.3648, 0.8711, 0.9667], ["O", 0.8387, 0.6386, 0.735], ["O", 0.3674, 0.5327, 0.806], ["O", 0.3031, 0.7254, 0.8375], ["Ta", 0.3827, 0.9866, 0.7862], ["O", 0.0324, 0.0484, 0.5568], ["O", 0.6557, 0.1909, 0.4969], ["O", 0.321, 0.9406, 0.8746], ["O", 0.9691, 0.4975, 0.7712]]}, "structure_after_r2scan": {"lattice_angstrom": [[13.113, 0.0, 0.0], [0.0, 13.113, 0.0], [0.0, 0.0, 35.519]], "sites_fractional": [["In", 0.986, 0.9848, 0.4469], ["In", 0.2686, 0.268, 0.4585], ["In", 0.9585, 0.4438, 0.4741], ["In", 0.2892, 0.78, 0.4674], ["In", 0.5157, 0.9735, 0.4595], ["In", 0.7584, 0.2438, 0.4654], ["In", 0.4865, 0.4723, 0.4508], ["In", 0.7788, 0.7633, 0.4547], ["Sb", 0.1157, 0.3779, 0.42], ["Sb", 0.3822, 0.1193, 0.4168], ["Sb", 0.1363, 0.8619, 0.4162], ["Sb", 0.3664, 0.6251, 0.4172], ["Sb", 0.6326, 0.3608, 0.4131], ["Sb", 0.8645, 0.126, 0.4109], ["Sb", 0.6267, 0.8562, 0.4095], ["Sb", 0.8887, 0.608, 0.4198], ["In", 0.0014, 0.2513, 0.3695], ["In", 0.2499, 0.002, 0.3702], ["In", 0.9989, 0.7418, 0.3705], ["In", 0.2409, 0.4974, 0.3703], ["In", 0.4972, 0.2465, 0.3685], ["In", 0.7441, 0.9961, 0.3672], ["In", 0.4904, 0.7383, 0.3671], ["In", 0.7507, 0.5025, 0.3706], ["Sb", 0.125, 0.125, 0.323], ["Sb", 0.375, 0.375, 0.323], ["Sb", 0.125, 0.625, 0.323], ["Sb", 0.375, 0.875, 0.323], ["Sb", 0.625, 0.125, 0.323], ["Sb", 0.875, 0.375, 0.323], ["Sb", 0.625, 0.625, 0.323], ["Sb", 0.875, 0.875, 0.323], ["In", 0.0, 0.0, 0.2769], ["In", 0.25, 0.25, 0.2769], ["In", 0.0, 0.5, 0.2769], ["In", 0.25, 0.75, 0.2769], ["In", 0.5, 0.0, 0.2769], ["In", 0.75, 0.25, 0.2769], ["In", 0.5, 0.5, 0.2769], ["In", 0.75, 0.75, 0.2769], ["Sb", 0.125, 0.375, 0.2307], ["Sb", 0.375, 0.125, 0.2307], ["Sb", 0.125, 0.875, 0.2307], ["Sb", 0.375, 0.625, 0.2307], ["Sb", 0.625, 0.375, 0.2307], ["Sb", 0.875, 0.125, 0.2307], ["Sb", 0.625, 0.875, 0.2307], ["Sb", 0.875, 0.625, 0.2307], ["In", 0.0, 0.25, 0.1846], ["In", 0.25, 0.0, 0.1846], ["In", 0.0, 0.75, 0.1846], ["In", 0.25, 0.5, 0.1846], ["In", 0.5, 0.25, 0.1846], ["In", 0.75, 0.0, 0.1846], ["In", 0.5, 0.75, 0.1846], ["In", 0.75, 0.5, 0.1846], ["Sb", 0.125, 0.125, 0.1384], ["Sb", 0.375, 0.375, 0.1384], ["Sb", 0.125, 0.625, 0.1384], ["Sb", 0.375, 0.875, 0.1384], ["Sb", 0.625, 0.125, 0.1384], ["Sb", 0.875, 0.375, 0.1384], ["Sb", 0.625, 0.625, 0.1384], ["Sb", 0.875, 0.875, 0.1384], ["In", 0.0008, 0.9955, 0.093], ["In", 0.2623, 0.2429, 0.0932], ["In", 0.9959, 0.5042, 0.096], ["In", 0.2608, 0.742, 0.092], ["In", 0.502, 0.9977, 0.0909], ["In", 0.7571, 0.2427, 0.0918], ["In", 0.493, 0.5069, 0.0895], ["In", 0.7462, 0.7546, 0.0903], ["Sb", 0.1222, 0.3723, 0.057], ["Sb", 0.389, 0.1303, 0.0415], ["Sb", 0.1385, 0.8785, 0.0496], ["Sb", 0.3638, 0.6213, 0.0381], ["Sb", 0.6295, 0.3746, 0.0478], ["Sb", 0.8877, 0.1234, 0.047], ["Sb", 0.6196, 0.8765, 0.0404], ["Sb", 0.8886, 0.6343, 0.0476], ["In", 0.0103, 0.2666, 0.0013], ["In", 0.2168, 0.0411, 0.007], ["In", 0.0224, 0.7531, 0.0025], ["In", 0.1883, 0.505, 0.0003], ["In", 0.55, 0.2287, 0.9975], ["In", 0.7598, 0.0035, 0.0009], ["In", 0.4613, 0.7836, 0.9951], ["In", 0.753, 0.5118, 0.0088], ["O", 0.538, 0.8188, 0.7037], ["Ti", 0.3514, 0.5189, 0.9246], ["O", 0.9872, 0.0241, 0.9448], ["O", 0.801, 0.503, 0.954], ["Ta", 0.7305, 0.7728, 0.5578], ["O", 0.2781, 0.0891, 0.6277], ["Ti", 0.7453, 0.6544, 0.8561], ["Ti", 0.0163, 0.1302, 0.6825], ["O", 0.3316, 0.0436, 0.7377], ["O", 0.2269, 0.01, 0.5273], ["O", 0.8167, 0.7033, 0.5907], ["O", 0.6704, 0.3285, 0.9384], ["Ti", 0.5865, 0.5337, 0.6655], ["O", 0.4876, 0.6954, 0.7937], ["Ti", 0.3317, 0.191, 0.5964], ["O", 0.6076, 0.675, 0.5687], ["O", 0.0554, 0.3957, 0.5241], ["Ti", 0.7612, 0.4441, 0.9129], ["Ti", 0.9447, 0.7131, 0.7059], ["O", 0.6841, 0.6948, 0.9045], ["Ta", 0.932, 0.946, 0.7635], ["Ti", 0.8212, 0.2742, 0.7317], ["Ti", 0.9827, 0.4877, 0.5596], ["O", 0.4413, 0.7605, 0.622], ["Ta", 0.2231, 0.8457, 0.8518], ["O", 0.089, 0.243, 0.6621], ["O", 0.4577, 0.2325, 0.7676], ["O", 0.7773, 0.0557, 0.8453], ["O", 0.9557, 0.2182, 0.8547], ["O", 0.0653, 0.0786, 0.4835], ["Ti", 0.1644, 0.3379, 0.9345], ["O", 0.0838, 0.59, 0.5653], ["Ti", 0.5756, 0.1689, 0.7423], ["Ti", 0.3671, 0.6461, 0.6341], ["O", 0.1143, 0.1488, 0.9861], ["O", 0.0398, 0.644, 0.7308], ["O", 0.2808, 0.6517, 0.6736], ["O", 0.875, 0.8411, 0.8031], ["Ta", 0.291, 0.0659, 0.6796], ["O", 0.7983, 0.0562, 0.6021], ["O", 0.6197, 0.864, 0.5754], ["O", 0.255, 0.9242, 0.8039], ["O", 0.8168, 0.4117, 0.7254], ["O", 0.9177, 0.5368, 0.522], ["O", 0.909, 0.8768, 0.996], ["O", 0.5437, 0.7742, 0.9399], ["O", 0.4785, 0.2683, 0.946], ["O", 0.0829, 0.3945, 0.9706], ["Ti", 0.1656, 0.3382, 0.5486], ["O", 0.8426, 0.2266, 0.7804], ["O", 0.2547, 0.6091, 0.9107], ["O", 0.1489, 0.445, 0.7812], ["O", 0.4082, 0.9092, 0.5652], ["Ti", 0.6666, 0.0708, 0.614], ["Ti", 0.5451, 0.268, 0.6548], ["O", 0.6024, 0.097, 0.5705], ["Ti", 0.3981, 0.382, 0.5358], ["O", 0.4978, 0.2259, 0.7004], ["O", 0.9774, 0.0118, 0.7181], ["O", 0.9061, 0.6474, 0.6632], ["Ti", 0.3031, 0.9331, 0.9269], ["Ti", 0.0447, 0.1254, 0.8376], ["Ti", 0.3411, 0.6609, 0.7919], ["O", 0.6296, 0.5792, 0.8426], ["Ti", 0.0918, 0.1035, 0.9334], ["O", 0.7316, 0.7278, 0.5092], ["Ti", 0.8283, 0.5117, 0.7615], ["Ta", 0.4923, 0.7988, 0.5747], ["Ti", 0.5352, 0.7172, 0.737], ["O", 0.1263, 0.3758, 0.8899], ["Ta", 0.7681, 0.1125, 0.7983], ["O", 0.0484, 0.6199, 0.8202], ["O", 0.6517, 0.9619, 0.4943], ["O", 0.2918, 0.6271, 0.5917], ["Ta", 0.591, 0.6276, 0.9425], ["Ti", 0.14, 0.6855, 0.9258], ["O", 0.6938, 0.2243, 0.7243], ["O", 0.6324, 0.1454, 0.7918], ["O", 0.1024, 0.0775, 0.8797], ["Ti", 0.7794, 0.9726, 0.5073], ["O", 0.2154, 0.6491, 0.7634], ["O", 0.383, 0.7132, 0.7394], ["Ta", 0.2154, 0.5974, 0.5486], ["O", 0.9232, 0.2391, 0.5847], ["O", 0.8902, 0.7123, 0.8635], ["O", 0.045, 0.2384, 0.9271], ["O", 0.0833, 0.3686, 0.5928], ["Ti", 0.3655, 0.2657, 0.7292], ["Ti", 0.5452, 0.1641, 0.5305], ["O", 0.8061, 0.8932, 0.5487], ["O", 0.1997, 0.0049, 0.9477], ["O", 0.481, 0.9011, 0.7867], ["O", 0.8288, 0.0998, 0.5215], ["O", 0.9859, 0.1045, 0.6355], ["O", 0.2432, 0.4643, 0.5328], ["Ti", 0.8886, 0.1106, 0.5681], ["O", 0.3098, 0.2023, 0.6862], ["O", 0.2598, 0.2264, 0.9364], ["O", 0.0484, 0.6088, 0.8996], ["O", 0.8125, 0.5424, 0.8768], ["O", 0.3851, 0.1185, 0.5607], ["O", 0.3943, 0.0538, 0.927], ["O", 0.1298, 0.2106, 0.8133], ["O", 0.3271, 0.3314, 0.8109], ["O", 0.4625, 0.0749, 0.5016], ["Ti", 0.0965, 0.9068, 0.7106], ["Ti", 0.9383, 0.8351, 0.8498], ["O", 0.3845, 0.4011, 0.7339], ["O", 0.1875, 0.2359, 0.511], ["Ti", 0.7692, 0.231, 0.9499], ["O", 0.1357, 0.6439, 0.9756], ["Ti", 0.256, 0.7134, 0.7185], ["O", 0.4492, 0.5939, 0.9493], ["O", 0.5629, 0.0392, 0.726], ["Ti", 0.4309, 0.424, 0.7826], ["O", 0.3807, 0.374, 0.4834], ["O", 0.5676, 0.5662, 0.488], ["Ta", 0.63, 0.4488, 0.8215], ["Ti", 0.604, 0.8202, 0.893], ["O", 0.6158, 0.9739, 0.6473], ["O", 0.7961, 0.131, 0.9152], ["O", 0.226, 0.8444, 0.711], ["Ti", 0.9688, 0.5762, 0.8607], ["Ti", 0.5523, 0.3544, 0.9057], ["O", 0.798, 0.6375, 0.804], ["O", 0.5718, 0.6087, 0.71], ["O", 0.6781, 0.7894, 0.8431], ["O", 0.4503, 0.504, 0.5508], ["Ti", 0.7897, 0.7429, 0.77], ["O", 0.6425, 0.6232, 0.9897], ["O", 0.5516, 0.4894, 0.7767], ["Ti", 0.5351, 0.9516, 0.6871], ["O", 0.6563, 0.3771, 0.8685], ["O", 0.2097, 0.8068, 0.9053], ["O", 0.0611, 0.8769, 0.7588], ["O", 0.6511, 0.7671, 0.7663], ["O", 0.6146, 0.4995, 0.92], ["O", 0.3062, 0.3205, 0.5698], ["O", 0.3227, 0.2028, 0.8656], ["O", 0.1631, 0.1953, 0.5795], ["O", 0.4673, 0.5567, 0.6399], ["O", 0.2755, 0.4368, 0.9547], ["Ti", 0.9292, 0.8981, 0.9472], ["Ti", 0.5539, 0.802, 0.8146], ["Ti", 0.4224, 0.2324, 0.8314], ["O", 0.6435, 0.9498, 0.8949], ["O", 0.4446, 0.7197, 0.533], ["O", 0.8569, 0.9043, 0.4709], ["O", 0.97, 0.4405, 0.8559], ["O", 0.6496, 0.1895, 0.6402], ["Ti", 0.9819, 0.3249, 0.8855], ["O", 0.7009, 0.5714, 0.6416], ["Ta", 0.3838, 0.1882, 0.9141], ["O", 0.8557, 0.3398, 0.4885], ["O", 0.5106, 0.3544, 0.8211], ["Ti", 0.1239, 0.1037, 0.5259], ["O", 0.5871, 0.398, 0.6658], ["O", 0.3804, 0.9015, 0.4866], ["Ti", 0.3629, 0.996, 0.5281], ["O", 0.9723, 0.0335, 0.8043], ["O", 0.8708, 0.8218, 0.7344], ["O", 0.8562, 0.3389, 0.9088], ["O", 0.914, 0.209, 0.7029], ["O", 0.4073, 0.9797, 0.672], ["O", 0.0263, 0.8171, 0.6843], ["O", 0.4332, 0.4295, 0.8977], ["Ti", 0.5297, 0.6053, 0.5326], ["O", 0.7935, 0.0103, 0.7634], ["O", 0.0774, 0.8474, 0.8465], ["O", 0.4091, 0.0948, 0.8148], ["O", 0.4391, 0.2447, 0.6235], ["O", 0.0235, 0.7884, 0.942], ["O", 0.6809, 0.1476, 0.98], ["O", 0.4996, 0.2946, 0.542], ["O", 0.2273, 0.6923, 0.5113], ["Ti", 0.1975, 0.3169, 0.7915], ["O", 0.2349, 0.2571, 0.7491], ["O", 0.4956, 0.8133, 0.8608], ["O", 0.7883, 0.9443, 0.9461], ["O", 0.8882, 0.9161, 0.887], ["O", 0.751, 0.4321, 0.7965], ["Ti", 0.8306, 0.5992, 0.6249], ["Ta", 0.0518, 0.2317, 0.6109], ["O", 0.8948, 0.4982, 0.6007], ["Ti", 0.7731, 0.0071, 0.8969], ["O", 0.1486, 0.0369, 0.6887], ["O", 0.5023, 0.2343, 0.8778], ["Ti", 0.0809, 0.5657, 0.7754], ["O", 0.8603, 0.2759, 0.9819], ["O", 0.3551, 0.8672, 0.9656], ["O", 0.8231, 0.6401, 0.7349], ["O", 0.3589, 0.5325, 0.8025], ["O", 0.2897, 0.7299, 0.8326], ["Ta", 0.3685, 0.9907, 0.7843], ["O", 0.0179, 0.0683, 0.5589], ["O", 0.6385, 0.1925, 0.4975], ["O", 0.3112, 0.9406, 0.8735], ["O", 0.9552, 0.4971, 0.7724]]}, "definitions": "The barrier for holes is the channel's valence edge less the insulator's, and that for electrons is the insulator's conduction edge less the channel's. By our own rule, the glass's valence edge passes over one filled level for every 20 anions, which in oxides usually puts it 0.2 to 0.7 eV under the highest, and with nitrogen can put it further. Its conduction edge passes over up to as many empty levels that are spread over fewer than ten atoms.", "notes_on_the_results": {"caveats": ["The channel has next to no gap in this calculation, and any that the real one has would lower the barrier for electrons."]}, "run_times": ["r²SCAN and HSE06 on the channel's crystal in our DFT code (8 atoms): 59 s on 16 vCPUs (AMD EPYC).", "melt, quench and vibrations of the glass with PET-MAD, 6 runs (93 atoms): 1,829 to 2,070 s each on 4 vCPUs (AMD EPYC).", "r²SCAN relaxation of the glass in our DFT code, 6 runs (93 atoms): 192 to 493 s each on 16 vCPUs (AMD EPYC, Intel Xeon).", "levels of the glass in our DFT code, once with HSE06 and twice with dielectric-dependent PBE0, 6 runs (93 atoms): 245 to 669 s each on 16 vCPUs (AMD EPYC, Intel Xeon).", "melt and quench of the insulator on the channel with PET-MAD, 10 runs (286 atoms): 699 to 1,769 s each on 16 vCPUs (AMD EPYC, Intel Xeon).", "r²SCAN relaxation of the stack in our DFT code, 10 runs (286 atoms): 529 to 2,100 s each on 16 vCPUs (AMD EPYC, Intel Xeon)."]}